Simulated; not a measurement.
{"formula": "YScNb2Ge2", "space_group": "P4mm", "property": "magnetic ground state among collinear orders", "method": {"name": "r²SCAN", "program": "dft", "known_error": "On metals with no moment on V to Ni or in an f shell in our tests, it told rightly whether a magnet has a net moment or is an antiferromagnet in 4 of 7, gave moments to 7 of 18 that have no magnetic order, and made weak magnets' moments several times too large. Its competing phases and elements may have used any of our builds. Put on one zero, their energies agreed within 0.13 meV per atom in nine of ten, but about one magnetic run in fifty ended in another state."}, "notes": ["The moments are spins alone, and a site's is that within a sphere whose radius is about 0.4 of its atom's shortest bond.", "A label such as Ge1 counts that element's sites, in the structure's order.", "The polarisation is averaged over about 0.1 eV.", "r²SCAN can give a metal moments that are too large, or that the real one lacks, and can choose the wrong order."], "caution": "Some of these results are doubtful; see the notes after them.", "structure": {"cell": {"a": 3.963, "c": 7.71}, "sites": [["Y", "1a", 0, 0, 0], ["Sc", "1b", 0.5, 0.5, 0.2944], ["Nb", "2c", 0.5, 0, 0.6371], ["Ge", "1a", 0, 0, 0.3867], ["Ge", "1b", 0.5, 0.5, 0.8879]], "relaxed_in": "r²SCAN", "starting_structure": "a calculated one from the Open Quantum Materials Database"}, "values": {"magnetic_order": "ferromagnetic", "kind_of_order_is_decided_in_this_method": true, "net_moment_μB_per_formula_unit": 1.35, "magnetisation_T": 0.13, "site_moments_μB": {"Y": 0.18, "Sc": 0.35, "Nb": 0.08, "Ge1": -0.03}, "spin_polarisation_at_fermi_level_percent": 38, "list_of_orders": [{"order": "parallel spins", "energy_meV_per_magnetic_atom": 0}, {"order": "spins opposed in none of the Sc–Sc pairs at 3.96 Å and all of the Sc–Y pairs at 6.12 Å", "energy_meV_per_magnetic_atom": 5.1}, {"order": "spins opposed in 1/4 of the Sc–Sc pairs at 3.96 Å and all of the Sc–Y pairs at 6.12 Å (0.2 μB on only half of the Y and 0.2 μB on Sc)", "energy_meV_per_magnetic_atom": 23}]}, "ground_state": {"method": "r²SCAN", "program": "dft", "energy_above_hull_meV_per_atom": 13}, "notes_on_the_results": {"notes": ["By their coarse meshes of k-points, the list's energies can be several meV off.", "This is the lowest state found from eight collinear starts. The list's distances and energies, per Y or Sc atom, are from rougher runs with fewer k-points, on the structure relaxed from parallel spins. With the full k-points, and relaxed only where that promised a gain, the best other state lies 6.7 meV per Y or Sc atom higher. The list leaves out the state without moments, which lies at +69."]}}